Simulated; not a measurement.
{"formula": "SrCaGaGeN", "space_group": "P2_1/m", "property": "lattice thermal conductivity", "of": {"temperature_K": 300}, "method": {"name": "the phonons' Boltzmann equation with three-phonon, four-phonon and isotope scattering, and wave-like tunnelling between branches, on forces from r²SCAN", "program": "The DFT code, phono3py 4.13 and FourPhonon 1.3, with our own scripts for the force constants", "known_error": "In our test of r²SCAN near 300 K on 44 crystals that are bonded in three dimensions, it lay typically 13% above single crystals' measured values and 50% above polycrystals', and one in ten was off by a factor of 2."}, "notes": ["The crystal is taken as perfectly ordered, and any mixing of its elements on one kind of site, as in a solid solution, would usually lower the conductivity, and greatly if their masses differ widely.", "The conductivity is a mean over directions, for the perfect lattice as it is at 0 K, whether or not that survives to this temperature.", "The force constants were fitted to the forces in 142 randomly displaced supercells, without the long-range forces of Born charges, for which the crystal's gap in r²SCAN is too narrow.", "The strongest bonds set the cubic forces' share, which says little of a loosely held atom.", "The carriers' medians are weighted by the heat that each mode carries, and that of the free path needn't be the product of the other two. These medians follow whichever modes still carry the heat, so more scattering can raise them.", "The carriers' speed along a direction is only its part that way, and the figures that name no direction are of the mean.", "Branches are counted from the lowest at each wavevector.", "The phonons' mesh has 945 wavevectors, and a listed mode's share of the heat is that of all its equivalent wavevectors together. The modes nearest Γ also stand for the longer waves that the mesh misses, so their shares, and those of the lowest frequencies, depend on the mesh.", "Tunnelling between branches is in the conductivity, and is left out of the shares of the heat and of the medians.", "Wavevectors q are in the reciprocal axes of the conventional cell."], "caution": "The crystal's structure or ground state is in some doubt; see the notes after the results.", "values": {"conductivity_W_per_m_K": 3.7, "conductivity_by_axis_W_per_m_K": {"a": 3.6, "b": 4.9, "c": 2.5}, "principal_conductivities_W_per_m_K": [2.4, 3.8, 4.9], "isotopically_pure_conductivity_W_per_m_K": 3.8, "conductivity_in_100_nm_grains_W_per_m_K": 2.6, "conductivity_by_axis_within_one_100_nm_grain_W_per_m_K": {"a": 2.3, "b": 3.7, "c": 1.5}, "frequency_below_which_heat_is_carried_in_100_nm_grains_cm-1": {"50%": 64, "90%": 127}, "percent_of_heat_by_the_lowest_three_branches_in_100_nm_grains": 64, "lattice_thermal_diffusivity_mm2_per_s": 2.2, "isochoric_heat_capacity_MJ_per_m3_K": 1.72, "heat_carriers": {"median_free_path_nm": 35, "median_speed_km_per_s": 2.6, "median_lifetime_ps": 12, "percent_of_heat_capacity_that_carries_half_the_heat": 1.0}, "heat_carriers_along_the_best_direction": {"median_speed_km_per_s": 1.8, "median_lifetime_ps": 9.7, "percent_of_heat_capacity_that_carries_half_the_heat": 1.2}, "heat_carriers_along_the_worst_direction": {"median_speed_km_per_s": 1.9, "median_lifetime_ps": 17, "percent_of_heat_capacity_that_carries_half_the_heat": 0.32}, "frequency_below_which_heat_is_carried_cm-1": {"50%": 55, "90%": 110}, "percent_of_heat_by_frequency_cm-1": {"0 to 20": 8, "20 to 40": 25, "40 to 60": 24, "60 to 80": 21, "80 to 100": 10, "100 to 120": 4, "120 to 140": 3, "140 to 160": 1, "over 160": 4}, "percent_of_heat_by_branch": {"1": 21, "2": 26, "3": 26, "4": 7, "5": 5, "6": 2, "7 to 30": 12}, "modes_that_carry_the_most_heat": [{"branch": 3, "at": "q = (0, 1/15, 0)", "equivalent_wavevectors": 2, "frequency_cm-1": 31, "speed_km_per_s": 5.5, "lifetime_ps": 42, "percent_of_heat": 2.5}, {"branch": 1, "at": "q = (1/9, 0, 0)", "equivalent_wavevectors": 2, "frequency_cm-1": 17, "speed_km_per_s": 2.9, "lifetime_ps": 120, "percent_of_heat": 2.1}, {"branch": 3, "at": "q = (1/9, 0, −1/7)", "equivalent_wavevectors": 2, "frequency_cm-1": 32, "speed_km_per_s": 4.8, "lifetime_ps": 42, "percent_of_heat": 2.0}, {"branch": 3, "at": "q = (0, 0, 1/7)", "equivalent_wavevectors": 2, "frequency_cm-1": 26, "speed_km_per_s": 4.6, "lifetime_ps": 44, "percent_of_heat": 1.9}, {"branch": 3, "at": "q = (1/9, 0, 0)", "equivalent_wavevectors": 2, "frequency_cm-1": 31, "speed_km_per_s": 5.2, "lifetime_ps": 35, "percent_of_heat": 1.9}, {"branch": 3, "at": "q = (1/9, 1/15, 0)", "equivalent_wavevectors": 4, "frequency_cm-1": 42, "speed_km_per_s": 5.1, "lifetime_ps": 21, "percent_of_heat": 1.9}, {"branch": 2, "at": "q = (0, 1/15, 1/7)", "equivalent_wavevectors": 4, "frequency_cm-1": 25, "speed_km_per_s": 3.0, "lifetime_ps": 60, "percent_of_heat": 1.9}, {"branch": 1, "at": "q = (0, 0, 1/7)", "equivalent_wavevectors": 2, "frequency_cm-1": 16, "speed_km_per_s": 2.8, "lifetime_ps": 100, "percent_of_heat": 1.6}], "heat_capacity_weighted_anharmonic_linewidth_percent_of_frequency": 2.0, "cubic_forces_at_classical_thermal_displacements_percent_of_harmonic": 18, "four_phonon_percent_of_heat_carrying_phonons_scattering": 6, "tunnelling_percent_of_conductivity": 4}, "structure": {"cell": {"a": 6.769, "b": 3.995, "c": 8.494, "beta": 108.36}, "sites": [["Sr", "2e", 0.1914, 0.25, 0.3765], ["Ca", "2e", 0.1876, 0.25, 0.9669], ["Ga", "2e", 0.5345, 0.25, 0.7734], ["Ge", "2e", 0.6795, 0.25, 0.2882], ["N", "2e", 0.8276, 0.25, 0.8421]], "relaxed_in": "r²SCAN", "starting_structure": "a calculated one from the Open Quantum Materials Database"}, "ground_state": {"method": "r²SCAN", "program": "dft", "energy_above_hull_meV_per_atom": 0, "magnetic_order": "none"}, "notes_on_the_results": {"notes": ["The direction of the lowest principal value lies 7° from c.", "The conductivity would be 7% higher without four-phonon scattering, and 1% lower in the relaxation-time approximation.", "Our own correction for the longest sound waves, which phono3py's mesh samples poorly, gives 11% of the conductivity.", "The grains' walls are taken to scatter every phonon. The conductivity in grains includes 0.14 W/(m K) of tunnelling, which was calculated again with the walls' scattering added to the modes' widths. The values by axis within one grain include tunnelling.", "Tunnelling isn't calculated again for the mean values without four-phonon scattering and with one isotope of each element, but is held at 0.13 W/(m K).", "By the fitted force constants, the lowest optical mode at Γ is 69 cm⁻¹, with 43% of its kinetic energy on Ga, 35% on Sr and 16% on Ge; and the lowest mode of the waves that double the cell, at q = (1/2, 0, 1/2), is 47 cm⁻¹, moving the atoms mostly along b, with 37% of its kinetic energy on Sr, 26% on Ga, 22% on Ge and 11% on Ca. A mode can be low because its atoms are heavy, so these shares needn't show which atom is held most loosely.", "A separate calculation of its harmonic spectrum, by frozen waves, found no imaginary mode at its own wavevectors.", "The remaining notes are on the crystal's structure and ground state.", "In r²SCAN, a gap as narrow as this crystal's is often half the real one, or less."]}, "run_times": {"this_property": ["Drawing of randomly displaced supercells: 2 s on 4 vCPUs (AMD EPYC).", "r²SCAN single point, 146 runs: from 12 s (40 atoms, 18 k-points) to 52 s (50 atoms, 40 k-points) on 16 vCPUs (AMD EPYC), summing to 59 min.", "phono3py and FourPhonon, phonon Boltzmann transport with three-phonon scattering and randomly sampled four-phonon processes, after a fit of force constants to given forces (10 atoms, 945 three-phonon q-points): 4.7 min on 16 vCPUs (Intel Xeon).", "Together these used 17 vCPU-hours."]}}